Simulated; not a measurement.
{"formula": "TaMo4", "space_group": "I4/mmm", "property": "Bader charges", "method": {"name": "r²SCAN, with Bader's analysis of the density", "program": "our DFT code", "known_error": "In our tests on over 100 crystals, our DFT code's and VASP's mean charges of an element differed by 0.01 e in the median, and by about 0.3 e at most, in perchlorates, where our DFT code's match a calculation with all the electrons."}, "notes": ["Sites are numbered by element in the order of the structure's list, and are given only where an element's atoms differ by 0.05 e or more.", "A Bader charge is not an oxidation state: in a salt it's usually smaller, and in an alloy it also counts how the atoms share the space.", "Our own script averages the atoms' charges, and gives any maximum of the density on a bond between two like atoms of a non-metal or metalloid to those atoms.", "Electrons between the atoms, as in an electride, count as an atom's unless the density has a maximum there.", "The values leave out spin–orbit coupling."], "values": {"mean_charges_e": {"Ta": 0.61, "Mo": -0.15}, "charges_of_unlike_sites_e": {"Mo1": -0.01, "Mo2": -0.3}, "mean_basin_volumes_Å3": {"Ta": 15.3, "Mo": 16.3}}, "structure": {"cell": {"a": 3.172, "c": 15.969}, "sites": [["Ta", "2a", 0, 0, 0], ["Mo", "4e", 0, 0, 0.1994], ["Mo", "4e", 0, 0, 0.3963]], "relaxed_in": "r²SCAN", "starting_structure": "a calculated one from the Alexandria database"}, "ground_state": {"method": "r²SCAN", "program": "our DFT code", "energy_above_hull_meV_per_atom": 0, "magnetic_order": "none"}, "run_times": {"this_property": ["Our DFT code, r²SCAN single point with Bader charges (5 atoms, 1,024 k-points): 19 s on 4 vCPUs (AMD EPYC)."]}}